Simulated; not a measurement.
{"formula": "Na6CdBr2Cl6", "space_group": "Fm-3m", "property": "relaxed structure and formation energy", "method": {"name": "r²SCAN+rVV10", "program": "dft"}, "notes": ["A learned potential took the relaxation's first steps, and DFT finished it. No distortion of lower symmetry was looked for, except any that an order of spins or orbitals brings, so the crystal may be unstable against one.", "The hull is built from a list of measured and predicted phases of these elements, in the same method. Most of those were relaxed by a learned potential and then loosely by DFT, which in a few left the potential's cell as it was.", "The formation energy is relative to bcc Na, hcp Cd, solid Br₂ and Cl₂ molecules.", "Our list of phases has no other structure of this formula, so none was compared.", "The gap of a halide in r²SCAN+rVV10 is typically 25 to 35% too narrow, by our tests."], "values": {"formation_energy_eV_per_atom": -1.903, "energy_above_hull_meV_per_atom": 24, "cohesive_energy_eV_per_atom": 3.17, "band_gap_eV": 4.79, "gap_is_direct": true, "least_direct_gap_eV": 4.79, "density_g_per_cm3": 2.84, "volume_Å3_per_atom": 24.27, "magnetic_order": "none", "dimensions_of_bonding": 3, "is_polar": false, "nearest_neighbours_Å": {"Cd–Cl": 2.65, "Na–Br": 2.83}, "neighbours": {"Na": "2 Br at 2.83 Å and 4 Cl at 2.84 Å [NaBr₂Cl₄ octahedron, angles 83 to 97°]", "Cd": "6 Cl at 2.65 Å [CdCl₆ octahedron]", "Br": "6 Na at 2.83 Å", "Cl": "1 Cd at 2.65 Å and 4 Na at 2.84 Å"}, "lowest_mixture_of_other_formulas": [{"formula": "NaCl", "space_group": "Fm-3m", "share_of_atoms": 0.8, "formation_energy_eV_per_atom": -2.147, "structure_is_from": "the Materials Project"}, {"formula": "CdBr2", "space_group": "P6_3mc", "share_of_atoms": 0.2, "formation_energy_eV_per_atom": -1.048, "structure_is_from": "the Materials Project"}], "energy_above_that_mixture_meV_per_atom": 24}, "structure": {"cell": {"a": 11.334}, "sites": [["Na", "24d", 0, 0.25, 0.25], ["Cd", "4a", 0, 0, 0], ["Br", "8c", 0.25, 0.25, 0.25], ["Cl", "24e", 0.234, 0, 0]], "relaxed_in": "r²SCAN+rVV10", "before_relaxation": {"source": "a calculated one, made by putting other elements into a structure from the Materials Project or the Crystallography Open Database and relaxing it with the learned potential PET-OMat", "space_group": "Fm-3m", "cell": {"a": 11.626}, "sites": [["Na", "24d", 0, 0.25, 0.25], ["Cd", "4a", 0, 0, 0], ["Br", "8c", 0.25, 0.25, 0.25], ["Cl", "24e", 0.2312, 0, 0]]}}, "notes_on_the_results": {"notes": ["Through its 2 Br and 4 Cl, Na shares edges with 8 Na and 2 Cd, and corners with 6 Na (Na–Cl/Br–Na 173 to 180°). Through its 6 Cl, Cd shares edges with 12 Na.", "No moments survive from a start with parallel spins.", "The band gap is direct, at Γ."], "on_the_method": {"known_error": "On compounds with a large volume per atom in our tests, it missed measured formation enthalpies by 0.06 eV per atom and volumes by 1.7% on average. Its competing phases and elements may have used any of our builds. Put on one zero, their energies agreed within 0.13 meV per atom in nine of ten, but about one magnetic run in fifty ended in another state."}}, "run_times": {"relaxation_and_ground_state": ["The learned potential PET-MAD, first guess at the structure, which DFT may not use (15 atoms): 13 s on 4 vCPUs (AMD EPYC).", "r²SCAN+rVV10 single point, 2 runs (15 atoms): 6 s (5×5×5 k-mesh) and 7 s (3×3×3 k-mesh, spin-polarised) on 4 vCPUs (AMD EPYC).", "r²SCAN+rVV10 relaxation (15 atoms, 3×3×3 k-mesh, 5 steps): 10 s on 4 vCPUs (AMD EPYC).", "r²SCAN+rVV10 single point with band energies, 2 runs (15 atoms, 3×3×3 k-mesh): 7 s (bands at 2 k-points) and 13 s (bands at 22 k-points) on 4 vCPUs (Intel Xeon).", "Together these used 3.7 vCPU-minutes."]}}